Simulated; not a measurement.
{"formula": "RbCuFeBr5", "space_group": "P1", "property": "electric field gradients and quadrupole couplings", "method": {"name": "r²SCAN+U+rVV10 (U = 2.5 eV on Fe)", "program": "dft", "known_error": "In our tests on 74 crystals, none a known magnet or with a U, 83 quadrupole couplings lay typically 10% from the measured ones, but small ones can be far off, and in four salts with nearly degenerate d orbitals Fe's Mössbauer splittings were mostly 1.6 to 3 times too large."}, "notes": ["The gradients are for atoms at rest. Vzz is the tensor's principal value of largest size. A coupling is the size of eQVzz/h, for the isotope's tabulated quadrupole moment Q (Stone, IAEA, INDC(NDS)-0833, 2021). A site's number counts its element's sites in the structure's order.", "The gradients are those of the magnetic state, whose order, uneven filling of the orbitals or slight distortion can give a site a gradient or an asymmetry that the structure's symmetry forbids. Where it makes a site's atoms differ, the largest is given. An NQR line leaves out the hyperfine field of that order, which would split it.", "The remaining notes are on the crystal's structure and ground state.", "r²SCAN binds monovalent Cu in halides too weakly against divalent Cu and the metal, by 0.3 to 0.5 eV for each Cu atom in our tests against measurement. So it makes the real CuCl, CuBr and CuI unstable, and halides with less Cu too stable.", "r²SCAN+U+rVV10 can choose the wrong magnetic order, or give one to a crystal that really has none."], "caution": "The crystal's structure or ground state is in some doubt; see the notes after the results.", "values": {"sites": {"Rb1": {"Vzz_1e21_V_per_m2": 1.21, "asymmetry": 0.73, "isotope": "87Rb", "quadrupole_coupling_size_MHz": 3.91, "highest_NQR_line_MHz": 2.12}, "Rb2": {"Vzz_1e21_V_per_m2": 1.63, "asymmetry": 0.36, "isotope": "87Rb", "quadrupole_coupling_size_MHz": 5.27, "highest_NQR_line_MHz": 2.69}, "Cu1": {"Vzz_1e21_V_per_m2": -9.17, "asymmetry": 0.06, "Vzz_axis": "at 84° to its shortest bond (to Br)", "isotope": "63Cu", "quadrupole_coupling_size_MHz": 48.8, "highest_NQR_line_MHz": 24.4}, "Cu2": {"Vzz_1e21_V_per_m2": -9.19, "asymmetry": 0.09, "Vzz_axis": "at 87° to its shortest bond (to Br)", "isotope": "63Cu", "quadrupole_coupling_size_MHz": 48.9, "highest_NQR_line_MHz": 24.5}, "Fe1": {"Vzz_1e21_V_per_m2": 11.8, "asymmetry": 0.63}, "Fe2": {"Vzz_1e21_V_per_m2": 16.4, "asymmetry": 0.1}, "Br1": {"Vzz_1e21_V_per_m2": 18.9, "asymmetry": 0.11, "isotope": "79Br", "quadrupole_coupling_size_MHz": 141, "highest_NQR_line_MHz": 70.7}, "Br2": {"Vzz_1e21_V_per_m2": 18.2, "asymmetry": 0.27, "isotope": "79Br", "quadrupole_coupling_size_MHz": 136, "highest_NQR_line_MHz": 68.8}, "Br3": {"Vzz_1e21_V_per_m2": 27.5, "asymmetry": 0.63, "isotope": "79Br", "quadrupole_coupling_size_MHz": 205, "highest_NQR_line_MHz": 109}, "Br4": {"Vzz_1e21_V_per_m2": 18.8, "asymmetry": 0.16, "isotope": "79Br", "quadrupole_coupling_size_MHz": 141, "highest_NQR_line_MHz": 70.6}, "Br5": {"Vzz_1e21_V_per_m2": 38.3, "asymmetry": 0.4, "isotope": "79Br", "quadrupole_coupling_size_MHz": 286, "highest_NQR_line_MHz": 147}, "Br6": {"Vzz_1e21_V_per_m2": 24.2, "asymmetry": 0.75, "isotope": "79Br", "quadrupole_coupling_size_MHz": 181, "highest_NQR_line_MHz": 98.5}, "Br7": {"Vzz_1e21_V_per_m2": 22.9, "asymmetry": 0.72, "isotope": "79Br", "quadrupole_coupling_size_MHz": 171, "highest_NQR_line_MHz": 92.5}, "Br8": {"Vzz_1e21_V_per_m2": 32.4, "asymmetry": 0.67, "isotope": "79Br", "quadrupole_coupling_size_MHz": 242, "highest_NQR_line_MHz": 130}, "Br9": {"Vzz_1e21_V_per_m2": 18.2, "asymmetry": 0.24, "isotope": "79Br", "quadrupole_coupling_size_MHz": 136, "highest_NQR_line_MHz": 68.4}, "Br10": {"Vzz_1e21_V_per_m2": 24.8, "asymmetry": 0.6, "isotope": "79Br", "quadrupole_coupling_size_MHz": 185, "highest_NQR_line_MHz": 98.1}}}, "structure": {"cell": {"a": 7.498, "b": 7.697, "c": 8.996, "alpha": 100.19, "beta": 101.32, "gamma": 104.37}, "sites": [["Rb", "1a", 0, 0, 0], ["Rb", "1a", 0.3085, 0.7212, 0.4712], ["Cu", "1a", 0.6454, 0.3535, 0.7344], ["Cu", "1a", 0.6587, 0.3672, 0.2349], ["Fe", "1a", 0.3467, 0.6574, 0.9691], ["Fe", "1a", 0.9675, 0.0638, 0.502], ["Br", "1a", 0.0598, 0.6034, 0.771], ["Br", "1a", 0.2557, 0.1222, 0.704], ["Br", "1a", 0.3564, 0.4211, 0.1193], ["Br", "1a", 0.4245, 0.9403, 0.1654], ["Br", "1a", 0.5468, 0.3886, 0.4701], ["Br", "1a", 0.5877, 0.6519, 0.822], ["Br", "1a", 0.7196, 0.0628, 0.6466], ["Br", "1a", 0.7669, 0.3321, 0.9988], ["Br", "1a", 0.8848, 0.7793, 0.3016], ["Br", "1a", 0.9589, 0.305, 0.3519]], "relaxed_in": "r²SCAN+U+rVV10 (U = 2.5 eV on Fe)", "starting_structure": "a calculated one from the Alexandria database"}, "ground_state": {"method": "r²SCAN+U+rVV10", "program": "dft", "energy_above_hull_meV_per_atom": 53, "magnetic_order": "antiferromagnetic", "kind_of_order_is_decided_in_this_method": false}, "notes_on_the_results": {"notes": ["By Löwdin's projections, Cu1's d orbitals hold 9.56 electrons, and dxy + dx²−y² − (dxz + dyz)/2 − dz² is −0.38, with z along the axis of Vzz; Cu2's d orbitals hold 9.55 electrons, and dxy + dx²−y² − (dxz + dyz)/2 − dz² is −0.40, with z along the axis of Vzz. These counts move charge from anions to cations, so they compare only between sites with like neighbours, and to about 0.03 electron. A positive imbalance makes Vzz more positive, but uneven p orbitals, which aren't counted, often outweigh it.", "The remaining notes are on the crystal's structure and ground state.", "The crystal's relaxation began in space group C2/c with 16 atoms in the primitive cell, and didn't keep that symmetry.", "The electrons with a U may settle in several states, and this is the lowest that a search found in this cell.", "The crystal has moments on Cu, which has no U, and in our tests on such compounds the gap in r²SCAN+U+rVV10 was typically a third of HSE06's."]}, "run_times": {"this_property": ["r²SCAN+U+rVV10 single point with electric field gradients (32 atoms, 48 k-points, spin-polarised): 5.5 min on 16 vCPUs (Intel Xeon).", "r²SCAN+U+rVV10 single point (32 atoms, 48 k-points, spin-polarised): 8.7 min on 16 vCPUs (Intel Xeon).", "Together these used 3.8 vCPU-hours."]}}